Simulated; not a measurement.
{"formula": "SrS3", "space_group": "P-42_1m", "property": "point defect", "of": {"defect": "F on S's site", "site": ["S", "4e", 0.1846, 0.6846, 0.4734]}, "method": {"name": "DD-RSH-CAM supercell at one k-point, with the atoms held where r²SCAN left them after a search in PBEsol, and corrected for its size", "program": "VASP 6.6.1, with our DFT code for the band gap and the permittivities, and pydefect 0.10.1 for the correction", "known_error": "Seventeen donors' levels were 0.19 eV from measured ones on average, but the six deeper than 0.1 eV were 0.4 off and the worst 1.7."}, "notes": ["Charges from +1 to −1 were calculated, in a supercell of 48 atoms whose images lie 9.5 Å apart. There, at one mean-value k-point, away from Γ, VASP relaxed eleven defect structures with PBEsol, and then, with r²SCAN, the best at each charge that the defect held. A relaxation stops, often at its first step in the second functional, once it is predicted to gain under 4 meV more in the first or 8 meV in the second, and that gain is counted. One that runs out of steps may have up to 50 meV left. The size correction (after Kumagai and Oba) uses a static permittivity of 11.3 to 14.2 by axis. Of two sites it is on the one that is lowest at a charge of +1, by 1.21 eV in PBEsol. Its other charges were started only there, and on another site its levels may differ.", "Only the nearest neighbours are listed, so longer bonds may be left out.", "The remaining notes are on the crystal's structure and ground state.", "The gap in r²SCAN is typically 20 to 30% too narrow, by our tests."], "caution": "Some of these results are doubtful; see the notes after them.", "structure": {"cell": {"a": 6.752, "c": 3.961}, "sites": [["Sr", "2a", 0, 0, 0], ["S", "2c", 0, 0.5, 0.1936], ["S", "4e", 0.1846, 0.6846, 0.4734]], "relaxed_in": "r²SCAN", "starting_structure": "a calculated one from the Materials Cloud three-dimensional crystals database, as copied in the data set Massive Atomic Diversity"}, "values": {"host_band_gap_eV": 3.05, "stable_charges": [1, 0, -1], "transition_levels": [{"charges": "+1/0", "above_valence_band_eV": 0.71, "below_conduction_band_eV": 2.34}, {"charges": "0/-1", "above_valence_band_eV": 1.19, "below_conduction_band_eV": 1.86}]}, "ground_state": {"method": "r²SCAN", "program": "our DFT code", "energy_above_hull_meV_per_atom": 40, "magnetic_order": "none"}, "notes_on_the_results": {"notes": ["VASP then ran DD-RSH-CAM on three of the defect's structures and on the perfect cell, with the atoms held. Those are the states that were stable in r²SCAN or might become so, and the hybrid hasn't tested any other charge. The valence-band top is the perfect cell's highest level, moved by r²SCAN's step from its k-point to the true top, and the gap of 3.0 eV is DD-RSH-CAM's by our DFT code. DD-RSH-CAM's share of exact exchange falls from 100% at short range to 18% at long range, which is the inverse of the crystal's electronic permittivity, and is half way between at 0.4 Å.", "As the Fermi level rises through the gap, the defect's charge goes from +1 to 0, then −1. (+1/0) lies 0.71 eV above the valence-band top and 2.34 eV below the conduction-band bottom. (0/−1) lies 1.19 eV above the valence-band top and 1.86 eV below the conduction-band bottom.", "Counting from the valence-band top, the study from r²SCAN's energies, in HSE06's gap of 2.6 eV, has (+1/0) at 0.45 eV; (0/−1) at 0.92 eV. That puts (+1/0) 2.14 eV and (0/−1) 1.67 eV below HSE06's conduction-band bottom.", "At a charge of +1, it has 2 Sr at 2.41 Å and 1 S at 2.68 Å, where S had 1 S at 2.08 Å, and lies 0.8 Å off the site, and one S atom has moved 0.8 Å away from the defect's site. At a charge of 0, with one unpaired electron and 82% of the atoms' spin on two S, it has 2 Sr at 2.38 Å and 1 S at 2.66 Å, where S had 1 S at 2.08 Å, and lies 0.9 Å off the site. At a charge of −1, it has 2 Sr at 2.37 Å and 1 S at 2.75 Å, where S had 1 S at 2.08 Å (of which 1 S is now 3.16 Å away), and lies 1.2 Å off the site.", "At a charge of +1, DD-RSH-CAM leaves a force of 0.8 eV/Å, net of any in the perfect cell, on an atom, so that state might gain up to some tenths of an eV by relaxing.", "The remaining notes are on the crystal's structure and ground state.", "Another structure of this formula, one from the Materials Project in space group Aea2, lies 7 meV per atom below the crystal."]}, "run_times": {"this_property": ["Our DFT code, r²SCAN DFPT permittivity and Born charges with their ground state (8 atoms, 80 k-points, further k-points of its own for the field's response): 26 s on 4 vCPUs (AMD EPYC).", "Our DFT code, RPA@r²SCAN dielectric matrix at one q-point with its ground state (8 atoms, 2 k-points, 753 empty bands, 150 eV screening cutoff): 10 s on 16 vCPUs (AMD EPYC).", "Our DFT code, DD-RSH-CAM single point (8 atoms, 54 k-points): 23 s on 16 vCPUs (AMD EPYC).", "Our DFT code, DD-RSH-CAM's screened stand-in single point with band energies (8 atoms, 54 k-points, bands at 3 k-points): 33 s on 16 vCPUs (AMD EPYC).", "Our DFT code, r²SCAN single point (8 atoms, 48 k-points): 5 s on 4 vCPUs (AMD EPYC).", "Our DFT code, HSE06 single point with band energies (8 atoms, 54 k-points, bands at 3 k-points): 29 s on 16 vCPUs (AMD EPYC).", "Our DFT code, r²SCAN single point with band energies (8 atoms, 108 k-points, bands at 4 k-points): 8 s on 4 vCPUs (AMD EPYC).", "Our DFT code, r²SCAN DFPT Γ-point phonons, permittivity and Born charges with their ground state (8 atoms, 80 k-points, further k-points of its own for the field's response): 18 s on 16 vCPUs (AMD EPYC).", "pydefect, finite-size charge corrections, 12 runs: 2 to 3 s each on 4 vCPUs, summing to 26 s.", "Its runs, timed or not, include those on the perfect crystal, and the semilocal search for the defect's structures."]}}